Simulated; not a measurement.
{"formula": "VPS4", "space_group": "C2/m", "property": "surface energy and band edges", "of": {"face": "(1 0 -1)", "termination": "half a plane of S, with half a plane of P at 0.36 Å, half a plane of S at 1.88 Å, half a plane of V2S2 at 2.36 Å, 2 S at 2.73 Å, half a plane of S at 2.84 Å, P at 3.09 Å, half a plane of P at 4.37 Å, S at 4.61 Å, half a plane of S at 4.72 Å and V2S2 at 5.09 Å beneath it as cut"}, "method": {"name": "r²SCAN+rVV10 on a slab, with HSE06 for the band edges that are marked so", "program": "dft"}, "notes": ["The cut isn't flat, but goes round some atoms.", "The cut breaks 2.2 P–S (2.10 Å) bonds per nm², for the two new faces together.", "The slab is bare and stoichiometric. A learned potential (PET-OMat) chose its cut and starting positions, from which r²SCAN+rVV10 relaxed it, with its middle held.", "The remaining notes are on the crystal's structure and ground state.", "Without a U, the gap in r²SCAN+rVV10 of a compound with moments on an open d shell can be several times too narrow.", "r²SCAN+rVV10 can choose the wrong magnetic order, or give one to a crystal that really has none."], "caution": "Some of these results are doubtful; see the notes after them.", "values": {"surface_energy_J_per_m2": null, "ionisation_energy_eV": null, "electron_affinity_eV": null}, "structure": {"cell": {"a": 10.899, "b": 7.277, "c": 6.225, "beta": 91.45}, "sites": [["V", "4g", 0, 0.247, 0], ["P", "4i", 0.3013, 0, 0.1685], ["S", "4i", 0.1098, 0, 0.1981], ["S", "4i", 0.3671, 0, 0.8604], ["S", "8j", 0.1313, 0.2646, 0.699]], "relaxed_in": "r²SCAN+rVV10", "starting_structure": "a calculated one from the Open Quantum Materials Database", "slab": {"atoms": 144, "thickness_A": 16.4, "surface_cell": {"a": 7.28, "b": 24.83, "gamma": 90.0}}}, "ground_state": {"method": "r²SCAN+rVV10", "program": "dft", "energy_above_hull_meV_per_atom": 0, "magnetic_order": "antiferromagnetic"}, "notes_on_the_results": {"notes": ["The slab, or the cell that it's set against, may not have kept the crystal's state of spins and orbitals. So its figures are unreliable, and none is given as a value."], "on_the_method": {"known_error": "None applies, since it gives no value."}}, "run_times": {"this_property": ["The learned potential PET-OMat, first guess at the structure, which DFT may not use (24 atoms): 10 s on 4 vCPUs (AMD EPYC).", "The learned potential PET-OMat, screening and relaxations of candidate slabs, 4 runs: from 92 s (at most 96 atoms, 1 face) to 7.5 min (at most 96 atoms, 13 faces) on 16 vCPUs, summing to 14 min.", "r²SCAN+rVV10 relaxation in a fixed cell, 6 runs (spin-polarised, cell with vacuum): from 50 s (48 atoms, 12 k-points, 4 steps) to 5.5 min (120 atoms, 6 k-points, 6 steps) on 16 vCPUs, summing to 17 min.", "r²SCAN+rVV10 single point, 12 runs (spin-polarised): from 12 s (48 atoms, 6 k-points, cell with vacuum) to 8.6 min (144 atoms, 8 k-points, cell with vacuum) on 16 vCPUs, summing to 27 min.", "r²SCAN+rVV10 single point with band energies, 5 runs (spin-polarised): from 8 s (24 atoms, 45 k-points, bands at 1 k-point) to 7.1 min (120 atoms, 12 k-points, bands at 17 k-points, cell with vacuum) on 16 vCPUs, summing to 15 min.", "HSE06 single point with band energies (24 atoms, 18 k-points, bands at 4 k-points, spin-polarised): 86 s on 16 vCPUs (AMD EPYC).", "HSE06 single point, 2 runs (spin-polarised, cell with vacuum): 8.9 min (48 atoms, 6 k-points) and 9.6 min (72 atoms, 4 k-points) on 16 vCPUs (Intel Xeon).", "HSE06 single point (96 atoms, 3 k-points, spin-polarised, cell with vacuum): 14 min on 32 vCPUs (Intel Xeon).", "Together these used 32 vCPU-hours.", "These runs were for 3 cuts of its faces together."]}}